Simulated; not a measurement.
{"formula": "Ge", "space_group": "Fd-3m", "property": "a dopant's or impurity's charge states, levels and formation energy", "of": {"defect": "Er on Ge's site"}, "series": ["Guests on Ge's site in Ge (Fd-3m)", "Er on Ge's site in different crystals"], "results": {"r²SCAN": {"method": {"name": "r²SCAN supercell at one k-point, searched from several starting structures in PBEsol, corrected for its size, and set against HSE06's band edges, with the energies of the states that are stable or nearly so from a larger supercell of 128 atoms at four k-points, with the 4f electrons of Er held in the core, as many as Er³⁺ has", "program": "VASP 6.6.1 for the supercells and the alignment of the band edges, and our DFT code for the host's permittivities, gap in HSE06 and competing phases, with our own scripts for the search, the relaxations and the size correction", "known_error": "As it's run here, 23 levels of single acceptors were 0.20 eV from measured ones on average, or 48% of their mean depth, and mostly too deep. It gave no value for 1 more, which may be the harder ones. For impurities of all sorts it missed our pass mark in Ge, since it lacked over a fifth of the levels and it often mistook the change from one guest to another: 29 levels were 24% of the gap off on average, and mostly too high. The tests of the method as it's run here weren't blind: the calculation, and our rules for which values count, were refined after results on those cases had been seen, though nothing was fitted to them. With earlier builds and no larger supercell, a blind test missed our pass mark on 15 acceptors, whose depths were 0.20 eV from measured ones on average (75% of the mean depth), and mostly too large. Any level at which the 4f shell of Er gains or loses an electron is missing, and so is any charge that needs one. Formation energies were checked only for 8 interstitial 3d metals in Si, and were 0.43 eV (16%) from measured ones on average, and mostly too low.", "formation_energies": "They are VASP's, all lowered by 0.02 eV, which is our DFT code's difference from it on single points at a charge of −1, each with its own elements. That is because VASP's PAW files here are lighter."}, "values": {"host_band_gap_in_HSE06_eV": 0.76, "stable_charges": [1, -1], "further_charges_may_be_stable": true, "transition_levels": [{"charges": "+1/-1", "above_valence_band_eV": 0.06, "below_conduction_band_eV": 0.7}], "formation_energy_with_fermi_level_at_valence_band_top_eV": {"+1": 1.56, "-1": 1.67}, "formation_energy_with_fermi_level_in_mid_gap_eV": 1.29, "growth_for_these_energies": {"chemical_potentials_from_elements_at_0_K_eV": {"Er": 0.0, "Ge": 0.0}}}, "bader_charges": {"method": "Bader's partition of r²SCAN's density in our DFT code, on VASP's structures and spins, in units of e. They are usually much smaller than formal charges.", "by_the_cell's_charge": {"+1": {"guest": 1.53, "atom_that_it_replaces": 0.0, "nearest_neighbours": [{"element": "Ge", "count": 4, "mean_charge": -0.27, "in_the_perfect_crystal": 0.0}]}, "−1": {"guest": 1.61, "atom_that_it_replaces": 0.0, "nearest_neighbours": [{"element": "Ge", "count": 7, "mean_charge": -0.26, "in_the_perfect_crystal": 0.0}]}}}, "second_code": {"method": "Our DFT code repeated the stable states in r²SCAN as single points on VASP's structures and spins, with its own PAW files and its own energies of the elements. It then searched each for a lower electronic state, with the spin free and the atoms held. The structures, the band edges, any change in a larger supercell and any hydrogen-like estimate are taken from the first calculation, so those aren't checked.", "levels_above_valence_band": {"(+1/−1)": {"VASP_eV": 0.06, "dft_eV": 0.05, "difference_as_percent_of_the_gap": -0.5}}, "formation_energy_from_the_elements_in_mid_gap": {"VASP_eV": 1.31, "dft_eV": 1.29, "difference_as_percent": -1.8}, "search_by_charge": {"+1": "It found no state more than 0.05 eV lower.", "−1": "It found no state more than 0.05 eV lower."}}}, "HSE06": {"method": {"name": "HSE06 supercell at one k-point, with the atoms relaxed from where r²SCAN left them after a search in PBEsol, and corrected for its size, with r²SCAN's changes of energy in a larger supercell of 128 atoms at four k-points, with the 4f electrons of Er held in the core, as many as Er³⁺ has", "program": "Our DFT code, after the semilocal runs in VASP 6.6.1, with our own scripts for the search, the relaxations and the size correction", "known_error": "As it's run here, 22 levels of single acceptors were 0.12 eV from measured ones on average, or 29% of their mean depth. It gave no value for 2 more, which may be the harder ones. For impurities of all sorts it missed our pass mark in Ge, since it lacked over a fifth of the levels and it often mistook the change from one guest to another: 30 levels were 24% of the gap off on average, and mostly too high. The tests of the method as it's run here weren't blind: the calculation, and our rules for which values count, were refined after results on those cases had been seen, though nothing was fitted to them. Any level at which the 4f shell of Er gains or loses an electron is missing, and so is any charge that needs one."}, "values": {"host_band_gap_eV": 0.76, "stable_charges": [1, 0, -1], "transition_levels": [{"charges": "+1/0", "above_valence_band_eV": 0.01, "below_conduction_band_eV": 0.75}, {"charges": "0/-1", "rests_on": "a hydrogen-like model with r²SCAN's band mass", "above_valence_band_eV": 0.01, "below_conduction_band_eV": 0.75, "kind": "shallow acceptor"}]}}, "DD-RSH-CAM": {"method": {"name": "DD-RSH-CAM supercell at one k-point, with the atoms relaxed from where r²SCAN left them after a search in PBEsol, and corrected for its size, with r²SCAN's changes of energy in a larger supercell of 128 atoms at four k-points, with the 4f electrons of Er held in the core, as many as Er³⁺ has", "program": "Our DFT code, after the semilocal runs in VASP 6.6.1, with our own scripts for the search, the relaxations and the size correction", "known_error": "As it's run here, 20 levels of single acceptors were 0.53 eV from measured ones on average, or 122% of their mean depth, and mostly too deep. We count that as a miss. It gave no value for 4 more, which may be the harder ones. For impurities of all sorts it missed our pass mark in Ge, since it lacked over a fifth of the levels and it often mistook the change from one guest to another: 30 levels were 23% of the gap off on average, and mostly too high. The tests of the method as it's run here weren't blind: the calculation, and our rules for which values count, were refined after results on those cases had been seen, though nothing was fitted to them. Any level at which the 4f shell of Er gains or loses an electron is missing, and so is any charge that needs one."}, "values": {"host_band_gap_eV": 0.71, "stable_charges": [0, -1], "transition_levels": [{"charges": "0/-1", "rests_on": "a hydrogen-like model with r²SCAN's band mass", "above_valence_band_eV": 0.01, "below_conduction_band_eV": 0.7, "kind": "shallow acceptor"}]}}}, "formation_energy_from_the_elements_in_mid_gap": {"about": "The guest comes from its element at 0 K, and any atom that it replaces returns to its own, so no compound limits their chemical potentials. The Fermi level is in the middle of HSE06's gap, and each method has its own lowest charge there. The elements have r²SCAN's structures and magnetic orders in each method, but for weak moments and moves worth under 0.05 eV, and any change that r²SCAN found in a larger supercell is added in each. Unless it's noted otherwise, the r²SCAN and rev-vdW-DF2 values are VASP's, shifted by our DFT code's difference from it on single points in r²SCAN. The HSE06 value comes from the same code and supercells as its levels, with no dispersion forces. The rev-vdW-DF2 value comes from single points in VASP on r²SCAN's structures and spins, at each charge within 0.5 eV of the lowest in r²SCAN. HSE06's and rev-vdW-DF2's formation energies haven't been checked against measurements. The 4f electrons of Er are held in the core, in the metal too, which may move all these values alike by some tenths of an eV.", "r²SCAN": {"program": "VASP, shifted towards our DFT code", "charge": -1, "energy_eV": 1.29}, "HSE06": {"program": "our DFT code", "charge": -1, "energy_eV": 1.4, "by_charge_with_fermi_level_at_valence_band_top_eV": {"−1": 1.78}}, "rev-vdW-DF2": {"program": "VASP, shifted towards our DFT code", "charge": -1, "energy_eV": 0.85}, "agreement": {"on_the_sign": "they agree", "spread_eV": 0.55, "spread_as_percent_of_the_mean_size": 47}}, "explaining_quantities": {"about": "These are for the first supercell, and the charges that came out stable, except those whose energy is only an estimate. Each functional relaxes from the last one's structure, and stops once it's predicted to gain under 8 meV more (16 in r²SCAN, after its first step), so distances may be a few hundredths of an Å off its own minimum, or still the last one's. One k-point can split bonds that should be equal, by as much as 6% for a soft centre in a narrow gap, and so a splitting of that size doesn't show a real distortion. A guest's move off its site may be false too. Orbitals are Kohn–Sham ones at the supercell's one k-point, which misses the band edges, and count from that functional's own valence-band top with no correction for the cell's charge, so they aren't transition levels. The nearest atoms needn't all be bonded.", "host_band_edges_on_r²SCAN's_structure_with_the_mean_potentials_aligned": {"r²SCAN": {"valence_band_top_eV": 0.0, "conduction_band_bottom_eV": 0.39}, "HSE06": {"valence_band_top_eV": -0.14, "conduction_band_bottom_eV": 0.62}}, "host_static_permittivity_in_r²SCAN_principal_values": [17.6, 17.6, 17.6], "r²SCAN": {"moments_and_shares": "within VASP's atomic spheres", "nearest_atoms_of_the_replaced_atom_Å": {"Ge": [2.45, 2.45, 2.46, 2.46]}, "by_charge": {"+1": {"nearest_atoms_Å": {"Ge": [2.68, 2.69, 2.85, 2.85]}, "largest_move_of_a_host_atom_Å": 0.67, "the_cell's_moment_μB": 0, "highest_filled_orbital": {"eV": -0.42, "percent_on_the_guest": 4}, "lowest_empty_orbital": {"eV": 0.67, "percent_on_the_guest": 20}}, "-1": {"nearest_atoms_Å": {"Ge": [2.78, 2.83, 2.84, 2.97, 3.15, 3.16, 3.27]}, "guest_off_its_site_Å": 1.11, "largest_move_of_a_host_atom_Å": 1.61, "the_cell's_moment_μB": 0, "highest_filled_orbital": {"eV": -0.21, "percent_on_the_guest": 7}, "lowest_empty_orbital": {"eV": 0.87, "percent_on_the_guest": 30}}}}, "HSE06": {"moments_and_shares": "Hirshfeld's and Voronoi's, in our DFT code", "nearest_atoms_of_the_replaced_atom_Å": {"Ge": [2.45, 2.45, 2.46, 2.46]}, "by_charge": {"+1": {"nearest_atoms_Å": {"Ge": [2.7, 2.71, 2.88, 2.88]}, "largest_move_of_a_host_atom_Å": 0.7, "the_cell's_moment_μB": 0, "highest_filled_orbital": {"eV": -0.49, "percent_on_the_guest": 1}, "lowest_empty_orbital": {"eV": 0.97, "percent_on_the_guest": 7}}, "-1": {"nearest_atoms_Å": {"Ge": [2.79, 2.85, 2.86, 2.96, 3.15, 3.16, 3.28]}, "guest_off_its_site_Å": 1.13, "largest_move_of_a_host_atom_Å": 1.61, "the_cell's_moment_μB": 0, "highest_filled_orbital": {"eV": -0.25, "percent_on_the_guest": 4}, "lowest_empty_orbital": {"eV": 1.21, "percent_on_the_guest": 21}}}}, "DD-RSH-CAM": {"moments_and_shares": "Hirshfeld's and Voronoi's, in our DFT code", "nearest_atoms_of_the_replaced_atom_Å": {"Ge": [2.45, 2.45, 2.46, 2.46]}, "by_charge": {"-1": {"nearest_atoms_Å": {"Ge": [2.79, 2.84, 2.86, 2.95, 3.12, 3.14, 3.26]}, "guest_off_its_site_Å": 1.15, "largest_move_of_a_host_atom_Å": 1.63, "the_cell's_moment_μB": 0, "highest_filled_orbital": {"eV": -0.23, "percent_on_the_guest": 4}, "lowest_empty_orbital": {"eV": 1.05, "percent_on_the_guest": 22}}}}}, "structure": {"host": {"relaxed_in": "r²SCAN", "relaxed_by": "our DFT code", "origin_choice": 2, "cell": {"a": 5.676}, "sites": [["Ge", "8a", 0.125, 0.125, 0.125]], "starting_structure": "a measured one from the Crystallography Open Database"}, "defect_in_r²SCAN": {"supercell_vectors_Å": [[8.515, -8.515, 0.0], [8.515, 0.0, 8.515], [0.0, -8.515, 8.515]], "the_16_nearest_atoms_from_the_guest_by_charge_Å": {"+1": [["Ge", 1.86, -1.86, 0.5], ["Ge", -1.86, 1.86, 0.54], ["Ge", 1.24, 1.22, -2.26], ["Ge", -1.22, -1.25, -2.26], ["Ge", -0.02, 2.93, 1.79], ["Ge", -2.93, 0.02, 1.79], ["Ge", 0.05, -2.95, 1.78], ["Ge", 2.95, -0.06, 1.78], ["Ge", 1.39, 1.35, 3.1], ["Ge", -1.36, -1.39, 3.1], ["Ge", 2.81, 2.78, -1.12], ["Ge", -2.79, -2.82, -1.12], ["Ge", -2.95, 2.95, -1.26], ["Ge", 3.0, -3.0, -1.24], ["Ge", 1.45, 4.25, 0.31], ["Ge", -4.25, -1.45, 0.31]], "-1": [["Ge", 1.95, -1.89, 0.57], ["Ge", -0.72, -1.76, -2.09], ["Ge", 1.79, 0.75, -2.07], ["Ge", -1.76, 1.8, 1.58], ["Ge", -2.26, -0.63, 2.09], ["Ge", 0.68, 2.27, 2.09], ["Ge", -2.21, 2.24, -0.88], ["Ge", 0.65, -3.4, 2.04], ["Ge", 3.46, -0.62, 2.05], ["Ge", -0.78, -2.02, 3.48], ["Ge", -2.22, -3.35, -0.87], ["Ge", 2.07, 0.81, 3.48], ["Ge", 3.38, 2.25, -0.86], ["Ge", -3.67, -2.0, 0.6], ["Ge", 2.03, 3.71, 0.61], ["Ge", -2.23, -0.59, -3.62]]}}}, "notes": {"on all the methods": ["Charges from +1 to −3 were calculated, in a supercell of 54 atoms whose images lie 12.0 Å apart. There, at one mean-value k-point, away from Γ, VASP relaxed 51 defect structures with PBEsol, and then, with r²SCAN, the best at each charge that the defect held. A relaxation stops, often at its first step in the second functional, once it is predicted to gain under 4 meV more in the first or 8 meV in the second (16 after its first step), and that gain is counted. One that runs out of steps may have up to 50 meV left. The size correction (after Kumagai and Oba) uses a static permittivity of 17.6. Across a direct gap of only 0.35 eV that permittivity may be too large, and so the correction too small. Of the structures in PBEsol, 28 began from random distortions, at charges of +1, −1 and −2, and one of these came to no usable end. Where PBEsol left other forms near the best there, the lowest few were relaxed in r²SCAN too. Last, one in PBEsol began from the best structure of a nearby charge. That stage found no clearly lower state that is counted. Since the first supercell's size can decide between close structures, one more of them, at a charge of −1, was relaxed in r²SCAN in a larger one too. No clearly lower state came of that. Its best at −3 was so far from stable in PBEsol that it was taken no further.", "The 4f electrons of Er are held in the core, so any band edge, level or trapping that they would bring is left out.", "At a charge of +1 the larger supercell changed the energy by far more than is usual, so the two cells may have relaxed to different structures, and the energies and levels there are less sure.", "Only the nearest neighbours are listed, so longer bonds may be left out.", "Every value leaves out spin–orbit coupling, which in r²SCAN narrows the host's gap by 0.09 eV (26%).", "The host was relaxed with its symmetry kept. On a coarser k-mesh that both codes took, VASP's gap with the supercell's PAW files differs from our DFT code's in HSE06 by −0.033 eV (−4.3%), and in DD-RSH-CAM by −0.028 eV (−4.0%).", "DD-RSH-CAM's share of exact exchange comes from the electronic permittivity in r²SCAN, and wasn't made self-consistent. Fitted to the screening in the random-phase approximation on r²SCAN's bands, its inverse range is 1.20 Å⁻¹.", "On r²SCAN's lattice Ge's conduction-band bottom lies at Γ in r²SCAN, and in HSE06 the valleys at Γ and L are level to within 0.01 eV. A shallow donor's estimate takes the mass at Γ, which is much lighter, so it is too shallow.", "The search can still miss a lower structure. In 91 settled defects of a random sample, twelve further random starting structures at each charge that they held lowered the least energy at some Fermi level by over 0.1 eV in 11, in r²SCAN's first supercell. The median of those falls was 0.4 eV (17% of the gap), and the largest 1.9 eV. Counting unstable charges too, 27 of 424 states fell by over 0.1 eV. This record's values include no such further random structures.", "To scale any error here, 0.1 eV is 13% of this crystal's gap in HSE06. The tests and other runs of ours that the methods' notes cite mostly used earlier builds of the programs."], "on r²SCAN": ["Aligned by the mean electrostatic potential, HSE06's valence-band top lies 0.14 eV below r²SCAN's, and its conduction-band bottom 0.23 eV above r²SCAN's, whose gap is 0.39 eV with the supercell's settings. Unless it is said below, a deep level stays put while those edges move, so its depth changes by that edge's shift.", "With r²SCAN, VASP also relaxed the states that are stable or nearly so in a larger supercell, of 128 atoms whose images lie 16.1 Å apart, and corrected them likewise. That changed their energies by +0.90 eV at +1 and +0.39 eV at −1. In that cell they and the perfect crystal were last relaxed with four k-points in place of one, which by itself changed their energies by up to 0.44 eV. The results include those changes, while the structures are the first cell's. Any other charge takes the change of the nearest one that was repeated. Counting from the valence-band top, the first cell alone gave (+1/−1) at 0.31 eV. A still larger cell might move (+1/−1) and the formation energy by up to as much again, either way.", "The level (+1/−1) takes more than one electron at once, but there the charge 0 lies 0.04 eV higher by a hydrogen-like estimate, so near that a negative U isn't shown.", "At a charge of −1, it has 7 Ge at 2.78 to 3.27 Å, where Ge had 4 Ge at 2.46 Å, and lies 1.1 Å off the site, and one Ge atom has moved 1.6 Å away from the defect's site. At a charge of +1, it has 4 Ge at 2.68 to 2.85 Å, where Ge had 4 Ge at 2.46 Å, and lies 1.1 Å off the site.", "The level (+1/−1) lies so near the valence-band top that the charge +1 may not be stable.", "The formation energies count from the elements at 0 K, and not from a real growth, since a compound that limits that is held out so that predictions can be checked on it. So they don't tell how readily the defect forms, and may be below zero."], "on HSE06": ["Our DFT code then relaxed the perfect cell and three of the defect's structures in HSE06, on the same lattice. The perfect cell's atoms hardly moved. The valence-band top is the perfect cell's highest level, moved by HSE06's step from its k-point to the true top, and the gap of 0.8 eV is HSE06's by our DFT code.", "At each structure's end our DFT code searched for a lower electronic state, with the net spin free. The atoms were held in that search, so it can miss a state that is lower only once they have moved. For the states that count it found none more than 0.03 eV lower.", "With r²SCAN, VASP also relaxed the states that are stable or nearly so in a larger supercell, of 128 atoms whose images lie 16.1 Å apart, and corrected them likewise. That changed their energies by +0.90 eV at +1 and +0.39 eV at −1. In that cell they and the perfect crystal were last relaxed with four k-points in place of one, which by itself changed their energies by up to 0.44 eV. HSE06 wasn't run in that cell, and its energies at those charges are given the same changes. A still larger cell might move a level by up to as much again, either way. Any other charge takes the change of the nearest one that was repeated.", "As the Fermi level rises through the gap, the defect's charge goes from +1 to 0, then −1. (+1/0) lies 0.01 eV above the valence-band top and 0.75 eV below the conduction-band bottom. (0/−1) is shallow: no deeper state of its hole was found, and a hydrogen-like model with a calculated band mass of 0.27 free-electron masses binds it by roughly 0.012 eV.", "Counting from the valence-band top, the study from r²SCAN's energies, in the same gap, has (+1/−1) at 0.06 eV.", "At a charge of −1, it has 7 Ge at 2.79 to 3.28 Å, where Ge had 4 Ge at 2.46 Å, and lies 1.1 Å off the site, and one Ge atom has moved 1.6 Å away from the defect's site. At a charge of +1, it has 4 Ge at 2.70 to 2.88 Å, where Ge had 4 Ge at 2.46 Å, and lies 1.1 Å off the site.", "The defect's own relaxation in HSE06 gained 0.01 eV at +1, 0.01 eV at −1 and 0.01 eV at −2.", "A shallow level's depth isn't the hybrid's own, since the model takes the mass and permittivity that the study in r²SCAN used. The level (+1/0) lies so near the valence-band top that the charge +1 may not be stable."], "on DD-RSH-CAM": ["Our DFT code then relaxed the perfect cell and three of the defect's structures in DD-RSH-CAM, on the same lattice. The perfect cell's atoms hardly moved. The valence-band top is the perfect cell's highest level, moved by DD-RSH-CAM's step from its k-point to the true top, and the gap of 0.7 eV is DD-RSH-CAM's by our DFT code. DD-RSH-CAM's share of exact exchange falls from 100% at short range to 6% at long range, which is the inverse of the crystal's electronic permittivity, and is half way between at 0.4 Å.", "At each structure's end our DFT code searched for a lower electronic state, with the net spin free. The atoms were held in that search, so it can miss a state that is lower only once they have moved. For the states that count it found none more than 0.03 eV lower.", "With r²SCAN, VASP also relaxed the states that are stable or nearly so in a larger supercell, of 128 atoms whose images lie 16.1 Å apart, and corrected them likewise. That changed their energies by +0.90 eV at +1 and +0.39 eV at −1. In that cell they and the perfect crystal were last relaxed with four k-points in place of one, which by itself changed their energies by up to 0.44 eV. DD-RSH-CAM wasn't run in that cell, and its energies at those charges are given the same changes. A still larger cell might move a level by up to as much again, either way. Any other charge takes the change of the nearest one that was repeated.", "As the Fermi level rises through the gap, the defect's charge goes from 0 to −1. (0/−1) is shallow: no deeper state of its hole was found, and a hydrogen-like model with a calculated band mass of 0.27 free-electron masses binds it by roughly 0.012 eV. No positive state was found to be stable in the gap (though the crossing (+1/−1) lies only 0.04 eV inside the valence band).", "Counting from the valence-band top, the study from r²SCAN's energies, in HSE06's gap of 0.8 eV, has (+1/−1) at 0.06 eV. That puts (+1/−1) 0.70 eV below HSE06's conduction-band bottom.", "At a charge of −1, it has 7 Ge at 2.79 to 3.26 Å, where Ge had 4 Ge at 2.46 Å, and lies 1.2 Å off the site, and one Ge atom has moved 1.6 Å away from the defect's site.", "At a charge of +1 it can rearrange, but the best such structure that was found misses being stable by 0.08 eV where it comes nearest: it has 4 Ge at 2.72 to 2.89 Å, where Ge had 4 Ge at 2.46 Å, and lies 1.1 Å off the site, and 2 Ge atoms have moved 0.7 Å away from the defect's site.", "The defect's own relaxation in DD-RSH-CAM gained 0.04 eV at +1, 0.02 eV at −1 and 0.02 eV at −2.", "A shallow level's depth isn't the hybrid's own, since the model takes the mass and permittivity that the study in r²SCAN used."]}, "run_times": ["HSE06 single point, with a search for lower states, in our DFT code (54 atoms): 11 s on one H200.", "HSE06 relaxation, with a search for lower states, in our DFT code (54 atoms): 10 s on one H200.", "HSE06 band edges of the host in our DFT code (2 atoms): 9 s on 16 vCPUs (AMD EPYC).", "HSE06 relaxation, with a search for lower states, in our DFT code, 3 runs (54 atoms): 413 to 696 s each on 8 vCPUs (AMD EPYC).", "DD-RSH-CAM single point, with a search for lower states, in our DFT code (54 atoms): 21 s on one H200.", "DD-RSH-CAM relaxation, with a search for lower states, in our DFT code (54 atoms): 15 s on one H200.", "DD-RSH-CAM band edges of the host in our DFT code (2 atoms): 7 s on 16 vCPUs (AMD EPYC).", "DD-RSH-CAM relaxation, with a search for lower states, in our DFT code, 3 runs (54 atoms): 565 to 1,004 s each on 8 vCPUs (AMD EPYC).", "HSE06 single point of a reference in our DFT code, 2 runs (2 atoms): 21 to 37 s each on 8 vCPUs (AMD EPYC).", "r²SCAN single point, with a search for lower states, in our DFT code, 3 runs (54 atoms): 76 to 93 s each on 8 vCPUs (AMD EPYC, Intel Xeon).", "r²SCAN single point of a reference in our DFT code, 2 runs (2 atoms): 3 to 5 s each on 8 vCPUs (AMD EPYC)."]}